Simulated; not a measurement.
{"formula": "YCo2", "space_group": "P6/mmm", "property": "Bader charges", "method": {"name": "r²SCAN, with Bader's analysis of the density", "program": "our DFT code", "known_error": "In our tests on over 100 crystals, our DFT code's and VASP's mean charges of an element differed by 0.01 e in the median, and by about 0.3 e at most, in perchlorates, where our DFT code's match a calculation with all the electrons."}, "notes": ["A Bader charge is not an oxidation state: in a salt it's usually smaller, and in an alloy it also counts how the atoms share the space.", "Our own script averages the atoms' charges, and gives any maximum of the density on a bond between two like atoms of a non-metal or metalloid to those atoms.", "Electrons between the atoms, as in an electride, count as an atom's unless the density has a maximum there.", "The remaining notes are on the crystal's structure and ground state.", "r²SCAN puts the magnetic metals Cr, Fe and Co too low in energy beside many of their compounds, so one that has been made can seem unstable, most of all where that element is among its competing phases.", "r²SCAN can give a metal moments that are too large, or that the real one lacks, and can choose the wrong order."], "values": {"mean_charges_e": {"Y": 1.69, "Co": -0.85}, "mean_basin_volumes_Å3": {"Y": 15.4, "Co": 18.7}}, "structure": {"cell": {"a": 3.881, "c": 4.041}, "sites": [["Y", "1a", 0, 0, 0], ["Co", "2d", "1/3", "2/3", 0.5]], "relaxed_in": "r²SCAN", "starting_structure": "a calculated one from the Alexandria database"}, "ground_state": {"method": "r²SCAN", "program": "our DFT code", "energy_above_hull_meV_per_atom": 23, "magnetic_order": "antiferromagnetic"}, "run_times": {"this_property": ["Our DFT code, r²SCAN single point with Bader charges (6 atoms, 1,014 k-points, spin-polarised): 23 s on 4 vCPUs (AMD EPYC)."]}}